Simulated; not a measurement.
{"formula": "Ag3Zn2Al2", "space_group": "P-1", "property": "plasma frequency and Fermi velocity", "method": {"name": "r²SCAN", "program": "The DFT code and BoltzTraP2 26.3.1", "known_error": "In our tests on 28 metals, its plasma frequencies missed the measured ones by 13% in the median and were mostly too high, most of all in the magnets Fe and FeSn, at 1.7 and 2.6 times the measured."}, "notes": ["BoltzTraP2 interpolated the bands from 8230 irreducible k-points. The sums over the Fermi surface are at 300 K, without spin–orbit coupling. The plasma frequency is Drude's, unscreened. All electrons are taken to have one mean free path λ, which isn't calculated. Correlations that make electrons heavier are left out.", "The remaining notes are on the crystal's structure and ground state.", "The crystal's structure is within 0.1 Å of space group C2/m."], "values": {"plasma_frequency_eV": 7.24, "rms_fermi_velocity_1e5_m_per_s": 10.9, "resistivity_times_mean_free_path_1e-16_ohm_m2": 10.8, "lowest_plasma_frequency_eV": 6.48, "highest_plasma_frequency_eV": 7.62, "resistivity_times_mean_free_path_along_best_axis_1e-16_ohm_m2": 9.61, "resistivity_times_mean_free_path_along_worst_axis_1e-16_ohm_m2": 13.6}, "structure": {"cell": {"a": 2.98, "b": 6.171, "c": 6.722, "alpha": 111.15, "beta": 90.17, "gamma": 103.71}, "sites": [["Ag", "1a", 0, 0, 0], ["Ag", "2i", 0.2769, 0.5547, 0.842], ["Zn", "2i", 0.4336, 0.8648, 0.2892], ["Al", "2i", 0.1418, 0.2808, 0.4244]], "relaxed_in": "r²SCAN", "starting_structure": "a calculated one from the Alexandria database"}, "ground_state": {"method": "r²SCAN", "program": "dft", "energy_above_hull_meV_per_atom": 30, "magnetic_order": "none"}, "notes_on_the_results": {"notes": ["The plasma frequency is 7.62 eV at 16° from [110], 7.57 at 13° from a and 6.48 at 17° from the normal to the ab plane, with a root mean square of 7.24. On their own k-mesh, these sums have 0.27 states per eV and atom at the Fermi level.", "The resistivity times λ is 9.61 × 10⁻¹⁶ Ω m² at 7° from a, 9.90 at 15° from b and 13.6 at 14° from the normal to the ab plane, with a harmonic mean of 10.8."]}, "run_times": {"this_property": ["r²SCAN single point with band energies, 15 runs (7 atoms, 462 k-points): from 11 s (bands at 320 k-points) to 19 s (bands at 1,176 k-points) on 16 vCPUs (AMD EPYC), summing to 3.8 min.", "BoltzTraP2, band interpolation and Boltzmann transport, 3 runs (7 atoms, 5 bands): from 12 s (379 irreducible k-points) to 46 s (2,882 irreducible k-points) on 4 vCPUs (AMD EPYC), summing to 72 s.", "BoltzTraP2, band interpolation and Boltzmann transport (7 atoms, 5 bands, 8,230 irreducible k-points): 2.9 min on 32 vCPUs (AMD EPYC).", "Together these used 2.6 vCPU-hours."]}}